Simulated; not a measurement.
{"capacitor": "A film of tetragonal (P4mm) KNbO₃ (001), 16 cation planes thick, ending in NbO₂ below and KO above, at the polar bulk's lattice, between V(001) electrodes", "model": "It's a periodic stack at 0 K, which starts as one domain with abrupt, coherent interfaces, though the search may move their outermost anions. One slab of the electrode joins the film's top to the next image's bottom, which shorts the capacitor. The cell's area is 15.8 Å², each plane has 1 of the film's cations, and the electrodes are strained onto it. All but three planes at each face of the film move sideways as one, so in its middle the octahedra can't tilt, nor the film polarise in its plane. Each electrode is centred on the fourfold axis of a simple perovskite's cell, and the stack is held to whatever symmetry it has.", "method": "Plane-wave PAW DFT in VASP 6.6.1 at 520 eV, with 6 irreducible k-points, Gaussian smearing of 0.15 eV and no spin. For each face the learned potential PET-MAD proposed structures, from the registries that keep a simple perovskite's fourfold axis, at one orientation of the electrode. Where it found several low ones, they were ranked by three DFT steps each, in a film of 9 cation planes whose middle was held as in the bulk. The whole stack's atoms and its third cell vector were then relaxed in r²SCAN+rVV10, with PET-MAD proposing the steps. Every other method is a single point on that structure. A barrier is the distance from the Fermi level to the film's band edge, extrapolated to its outermost cations along the straight line of the electrostatic potential at its middle's atoms, whose slope is the field. In a polar (001) fluorite that line is fitted with a tail from each face, which falls to 31% a plane, so its field is the one that the middle would have without the faces' distortions. r²SCAN+rVV10's edges are those of a crystal that repeats the film's middle, on a Γ-centred mesh and without spin–orbit coupling. Each other method's edges are those, moved by its difference from r²SCAN+rVV10 in the bulk. r²SCAN+rVV10, PBEsol, LDA and RPBE, whose gaps are too small, are each self-consistent in the whole stack. The values with HSE06's edges keep r²SCAN+rVV10's potential and Fermi level in the stack. The polarisation is the Berry phase of the crystal that repeats the middle, and the displacement field adds the electrons' response to the film's field, by PBEsol's optical permittivity. A layer's offset is null where it lacks a fifth or more of the bulk's anions. A contact is a pair within 1.2 times the sum of its covalent radii, and isn't a bond where anions lie between two metals.", "known_errors": "These ideal interfaces miss our marks against measured ones, which are rough, oxidised and full of defects. Our 52 barriers with HSE06's edges are a mean of 0.6 eV (28%) off, counting three that we couldn't calculate as wholly wrong, and their changes between electrodes 0.47 eV (94%), with 71% of signs right. In GaN the Fermi level always came out too near the valence band, by up to 1.2 eV. In our own tests, HSE06 in the whole stack differed from its edges alone by a mean of 0.15 eV, and by up to 0.7 (25%). An electrode twice as thick moved two stacks' barriers by up to 0.07 eV (3%), and Quantum ESPRESSO matched VASP's PBEsol barriers to a mean of 0.01 eV (under 1%). The barriers' changes on switching also miss our mark. Eight are a mean of 0.7 eV (130%) from measured ones, which is worse than guessing no change. SrRuO₃'s screening length on BaTiO₃ is 2.1 and 3.4 times two measured ones. An electrode twice as thick moved two stacks' changes by 0.05 eV (14 and 10%). Faces of nearly the same energy can have very different barriers, and the search can miss a lower one. Between HfO₂, Hf₀.₅Zr₀.₅O₂ and ZrO₂ on one electrode, beyond the usual shift between those films, 30% of the barriers differed by over 0.25 eV (14% of their mean), and the worst by 2.5 eV, which can reverse the change on switching. So such a difference may come from the face that was found, and not from the film or electrode.", "numerical_checks": {"polarised_upwards": "The relaxation took 18 DFT points, and left a largest force of 0.019 eV/Å. A single point with spin ended with moments of up to 1.55 µB, on V, and an energy 0.134 eV a cell lower. A finer k-mesh moves PBEsol's barriers by up to 0.118 eV (7.6% of its gap), and the voltage across the film from -0.134 to -0.137 V (by 2%). Spin moves r²SCAN+rVV10's barriers by up to 0.001 eV (0.0% of its gap), and the voltage across the film from -0.135 to -0.136 V (by 0%).", "polarised_downwards": "The relaxation took 21 DFT points, and left a largest force of 0.012 eV/Å. A single point with spin ended with moments of up to 1.52 µB, on V, and an energy 0.122 eV a cell lower. A finer k-mesh moves PBEsol's barriers by up to 0.118 eV (7.6% of its gap), and the voltage across the film from -0.128 to -0.131 V (by 2%). Spin moves r²SCAN+rVV10's barriers by up to 0.001 eV (0.0% of its gap), and the voltage across the film from -0.130 to -0.130 V (by 0%)."}, "doubts": ["The electrode is strained by up to 5.8%.", "Some of these results are doubtful; see the notes after them."], "the_film's_bulk": {"lattice": "stress-free", "atoms_in_its_cell": 5, "that_cell's_r²SCAN+rVV10_edges_A": [3.97, 3.97, 4.063], "angles_deg": [90.0, 90.0, 90.0], "gaps_eV": {"r²SCAN+rVV10": 1.98, "PBEsol": 1.55, "LDA": 1.53, "RPBE": 1.64, "TASK": 2.44, "HSE06": 2.91}, "the_polar_phase's_r²SCAN+rVV10_polarisation_across_the_film_uC_per_cm2": 37.8, "its_PBEsol_optical_permittivity": 5.02}, "the_electrodes": {"crystal": "bcc V", "face": "V(001)", "r²SCAN+rVV10_bulk_a_b_c_A": [2.979, 2.979, 2.979], "principal_strains_to_fit_the_film_percent": [-5.8, -5.8], "atomic_planes": 6, "atoms_in_its_first_plane": {"V": 2}}, "polarised_upwards": {"outcome": "Its polarisation reversed.", "between_the_outermost_cation_planes_A": 30.36, "barriers_at_the_bottom_and_top_eV": {"r²SCAN+rVV10": {"for_electrons": [-0.23, -0.37], "for_holes": [2.22, 2.35]}, "PBEsol": {"for_electrons": [-0.26, -0.4], "for_holes": [1.82, 1.95]}, "LDA": {"for_electrons": [-0.27, -0.4], "for_holes": [1.8, 1.93]}, "RPBE": {"for_electrons": [-0.25, -0.38], "for_holes": [1.9, 2.03]}, "PBEsol_on_a_finer_k-mesh": {"for_electrons": [-0.15, -0.28], "for_holes": [1.7, 1.84]}, "r²SCAN+rVV10_with_spin": {"for_electrons": [-0.24, -0.37], "for_holes": [2.22, 2.35]}}, "r²SCAN+rVV10_in_the_middle": {"upward_polarisation_of_its_structure_at_no_field_uC_per_cm2": -38.7, "upward_displacement_field_uC_per_cm2": -38.9, "strain_across_the_film_percent": 0.2}, "r²SCAN+rVV10_cation_planes_from_the_bottom": {"height_A": [0.0, 2.06, 4.02, 6.1, 8.06, 10.16, 12.12, 14.22, 16.19, 18.29, 20.26, 22.36, 24.34, 26.44, 28.43, 30.36], "cations'_offset_above_their_layer's_anions_A": [-0.04, -0.08, -0.13, -0.1, -0.15, -0.1, -0.16, -0.11, -0.17, -0.12, -0.18, -0.13, -0.19, -0.15, -0.19, -0.45], "that_offset_in_the_bulk_A": [0.16, 0.11, 0.16, 0.11, 0.16, 0.11, 0.16, 0.11, 0.16, 0.11, 0.16, 0.11, 0.16, 0.11, 0.16, 0.11], "states_at_the_Fermi_level_per_eV_and_cation": [0.2, 0.0026, 0.088, 0.0018, 0.14, 0.0019, 0.12, 0.0019, 0.13, 0.0021, 0.16, 0.0027, 0.23, 0.0044, 0.47, 0.028], "cations'_mean_Bader_charge_e": [1.97, 0.84, 2.83, 0.83, 2.84, 0.83, 2.84, 0.83, 2.84, 0.83, 2.83, 0.83, 2.82, 0.83, 2.78, 0.78]}, "r²SCAN+rVV10_interfaces": {"bottom": {"outermost_cations_to_the_electrode's_first_plane_A": 1.92, "that_plane's_buckling_A": 0.0, "outermost_non-metals'_heights_beyond_those_cations_A": {"O": [-0.04, -0.04]}, "contacts_from_the_film_to_the_electrode": [{"pair": "O–V", "per_nm2": 12.7, "shortest_and_mean_A": [1.96, 1.96]}, {"pair": "Nb–V", "per_nm2": 31.7, "shortest_and_mean_A": [2.76, 2.89]}], "Bader_charge_of_the_electrode's_nearer_half_e_per_nm2": 4.06, "outermost_non-metals'_mean_Bader_charges_e": {"O": -1.26}, "search": "Of 4 structures relaxed on PET-MAD, no other was distinct and low enough to try in DFT."}, "top": {"outermost_cations_to_the_electrode's_first_plane_A": 2.48, "that_plane's_buckling_A": 0.55, "outermost_non-metals'_heights_beyond_those_cations_A": {"O": [0.45]}, "contacts_from_the_film_to_the_electrode": [{"pair": "O–V", "per_nm2": 6.3, "shortest_and_mean_A": [1.75, 1.75]}, {"pair": "K–V", "per_nm2": 31.7, "shortest_and_mean_A": [2.75, 3.41]}], "Bader_charge_of_the_electrode's_nearer_half_e_per_nm2": 3.13, "outermost_non-metals'_mean_Bader_charges_e": {"O": -1.2}, "search": "PET-MAD relaxed 4 structures, and DFT tried 2. In J/m² over the chosen one, as the mean of both polarities, they had 0.00, 0.34 in r²SCAN+rVV10, roughly, and 0.00, 0.22 on PET-MAD."}}, "r²SCAN+rVV10_structure": {"formula": "Nb8O24K8V12", "cell_A": [[3.97, 0.0, 0.0], [0.0, 3.97, 0.0], [1.985, 1.985, 42.773]], "atoms_x_y_z_A": "V 1.98 0.00 -5.05; V 0.00 1.98 -5.05; V 0.00 0.00 -3.55; V 1.98 1.98 -3.39; V 1.98 0.00 -1.92; V 0.00 1.98 -1.92; Nb 1.98 1.98 0.00; O 1.98 0.00 0.04; O 0.00 1.98 0.04; K 0.00 0.00 2.06; O 1.98 1.98 2.14; Nb 1.98 1.98 4.02; O 1.98 0.00 4.15; O 0.00 1.98 4.15; K 0.00 0.00 6.10; O 1.98 1.98 6.20; Nb 1.98 1.98 8.06; O 1.98 0.00 8.22; O 0.00 1.98 8.22; K 0.00 0.00 10.16; O 1.98 1.98 10.26; Nb 1.98 1.98 12.12; O 1.98 0.00 12.28; O 0.00 1.98 12.28; K 0.00 0.00 14.22; O 1.98 1.98 14.33; Nb 1.98 1.98 16.19; O 1.98 0.00 16.35; O 0.00 1.98 16.35; K 0.00 0.00 18.29; O 1.98 1.98 18.40; Nb 1.98 1.98 20.26; O 1.98 0.00 20.43; O 0.00 1.98 20.43; K 0.00 0.00 22.36; O 1.98 1.98 22.49; Nb 1.98 1.98 24.34; O 1.98 0.00 24.52; O 0.00 1.98 24.52; K 0.00 0.00 26.44; O 1.98 1.98 26.60; Nb 1.98 1.98 28.43; O 1.98 0.00 28.62; O 0.00 1.98 28.62; K 0.00 0.00 30.36; O 1.98 1.98 30.81; V 1.98 1.98 32.56; V 0.00 0.00 33.11; V 0.00 1.98 34.49; V 1.98 0.00 34.49; V 0.00 0.00 36.03; V 1.98 1.98 36.15"}}, "polarised_downwards": {"outcome": "It stays polar, with 102% of the bulk's polarisation across its middle.", "between_the_outermost_cation_planes_A": 30.34, "barriers_at_the_bottom_and_top_eV": {"r²SCAN+rVV10": {"for_electrons": [-0.23, -0.36], "for_holes": [2.22, 2.35]}, "PBEsol": {"for_electrons": [-0.26, -0.39], "for_holes": [1.82, 1.94]}, "LDA": {"for_electrons": [-0.27, -0.39], "for_holes": [1.79, 1.92]}, "RPBE": {"for_electrons": [-0.25, -0.37], "for_holes": [1.9, 2.02]}, "PBEsol_on_a_finer_k-mesh": {"for_electrons": [-0.15, -0.28], "for_holes": [1.7, 1.83]}, "r²SCAN+rVV10_with_spin": {"for_electrons": [-0.23, -0.36], "for_holes": [2.22, 2.35]}}, "r²SCAN+rVV10_in_the_middle": {"upward_polarisation_of_its_structure_at_no_field_uC_per_cm2": -38.5, "upward_displacement_field_uC_per_cm2": -38.6, "strain_across_the_film_percent": 0.2}, "r²SCAN+rVV10_cation_planes_from_the_bottom": {"height_A": [0.0, 2.06, 4.02, 6.1, 8.06, 10.16, 12.12, 14.22, 16.18, 18.28, 20.25, 22.36, 24.33, 26.43, 28.42, 30.34], "cations'_offset_above_their_layer's_anions_A": [-0.04, -0.08, -0.13, -0.1, -0.15, -0.1, -0.16, -0.11, -0.17, -0.12, -0.17, -0.12, -0.18, -0.15, -0.19, -0.44], "that_offset_in_the_bulk_A": [-0.16, -0.11, -0.16, -0.11, -0.16, -0.11, -0.16, -0.11, -0.16, -0.11, -0.16, -0.11, -0.16, -0.11, -0.16, -0.11], "states_at_the_Fermi_level_per_eV_and_cation": [0.2, 0.0027, 0.088, 0.0017, 0.13, 0.0019, 0.12, 0.0018, 0.12, 0.002, 0.15, 0.0026, 0.22, 0.0044, 0.47, 0.027], "cations'_mean_Bader_charge_e": [1.98, 0.84, 2.83, 0.83, 2.84, 0.83, 2.84, 0.83, 2.84, 0.83, 2.83, 0.83, 2.83, 0.83, 2.78, 0.78]}, "r²SCAN+rVV10_interfaces": {"bottom": {"outermost_cations_to_the_electrode's_first_plane_A": 1.92, "that_plane's_buckling_A": 0.0, "outermost_non-metals'_heights_beyond_those_cations_A": {"O": [-0.04, -0.04]}, "contacts_from_the_film_to_the_electrode": [{"pair": "O–V", "per_nm2": 12.7, "shortest_and_mean_A": [1.96, 1.96]}, {"pair": "Nb–V", "per_nm2": 31.7, "shortest_and_mean_A": [2.76, 2.89]}], "Bader_charge_of_the_electrode's_nearer_half_e_per_nm2": 4.04, "outermost_non-metals'_mean_Bader_charges_e": {"O": -1.26}, "search": "Of 4 structures relaxed on PET-MAD, no other was distinct and low enough to try in DFT."}, "top": {"outermost_cations_to_the_electrode's_first_plane_A": 2.48, "that_plane's_buckling_A": 0.57, "outermost_non-metals'_heights_beyond_those_cations_A": {"O": [0.44]}, "contacts_from_the_film_to_the_electrode": [{"pair": "O–V", "per_nm2": 6.3, "shortest_and_mean_A": [1.75, 1.75]}, {"pair": "K–V", "per_nm2": 31.7, "shortest_and_mean_A": [2.76, 3.4]}], "Bader_charge_of_the_electrode's_nearer_half_e_per_nm2": 3.11, "outermost_non-metals'_mean_Bader_charges_e": {"O": -1.2}, "search": "PET-MAD relaxed 4 structures, and DFT tried 2. In J/m² over the chosen one, as the mean of both polarities, they had 0.00, 0.34 in r²SCAN+rVV10, roughly, and 0.00, 0.22 on PET-MAD."}}, "r²SCAN+rVV10_structure": {"formula": "K8O24Nb8V12", "cell_A": [[3.97, 0.0, 0.0], [0.0, 3.97, 0.0], [1.985, 1.985, 42.781]], "atoms_x_y_z_A": "V 1.98 0.00 -5.04; V 0.00 1.98 -5.04; V 0.00 0.00 -3.54; V 1.98 1.98 -3.39; V 1.98 0.00 -1.92; V 0.00 1.98 -1.92; Nb 1.98 1.98 0.00; O 1.98 0.00 0.04; O 0.00 1.98 0.04; K 0.00 0.00 2.06; O 1.98 1.98 2.14; Nb 1.98 1.98 4.02; O 1.98 0.00 4.15; O 0.00 1.98 4.15; K 0.00 0.00 6.10; O 1.98 1.98 6.20; Nb 1.98 1.98 8.06; O 1.98 0.00 8.22; O 0.00 1.98 8.22; K 0.00 0.00 10.16; O 1.98 1.98 10.26; Nb 1.98 1.98 12.12; O 1.98 0.00 12.28; O 0.00 1.98 12.28; K 0.00 0.00 14.22; O 1.98 1.98 14.32; Nb 1.98 1.98 16.18; O 1.98 0.00 16.35; O 0.00 1.98 16.35; K 0.00 0.00 18.28; O 1.98 1.98 18.40; Nb 1.98 1.98 20.25; O 1.98 0.00 20.43; O 0.00 1.98 20.43; K 0.00 0.00 22.36; O 1.98 1.98 22.48; Nb 1.98 1.98 24.33; O 1.98 0.00 24.51; O 0.00 1.98 24.51; K 0.00 0.00 26.43; O 1.98 1.98 26.58; Nb 1.98 1.98 28.42; O 1.98 0.00 28.60; O 0.00 1.98 28.60; K 0.00 0.00 30.34; O 1.98 1.98 30.78; V 1.98 1.98 32.53; V 0.00 0.00 33.10; V 0.00 1.98 34.49; V 1.98 0.00 34.49; V 0.00 0.00 36.03; V 1.98 1.98 36.16"}}, "notes_on_the_results": {"doubts": ["With the film polarised upwards, it didn't keep its starting state throughout. Its polarisation reversed.", "With the film polarised upwards, a finer k-mesh moves PBEsol's barriers by up to 0.118 eV (7.6% of its gap), and the voltage across the film from -0.134 to -0.137 V (by 2%).", "With the film polarised upwards, in r²SCAN+rVV10 a band edge at a face is past the Fermi level, so carriers have spilled into the film and fill its middle. ", "With the film polarised downwards, a finer k-mesh moves PBEsol's barriers by up to 0.118 eV (7.6% of its gap), and the voltage across the film from -0.128 to -0.131 V (by 2%).", "With the film polarised downwards, in r²SCAN+rVV10 a band edge at a face is past the Fermi level, so carriers have spilled into the film and fill its middle. "]}, "run_times": ["r²SCAN+rVV10 relaxation of the film's bulk crystal in VASP (5 atoms): 540 s on 32 vCPUs (AMD EPYC).", "r²SCAN+rVV10, PBEsol, LDA, RPBE, TASK band edges of the film's bulk crystal in VASP (5 atoms): 44 s on 32 vCPUs (AMD EPYC).", "HSE06 band edges of the film's bulk crystal in VASP (5 atoms): 736 s on 32 vCPUs (AMD EPYC).", "r²SCAN+rVV10 Berry phases and PBEsol optical permittivity of the film's bulk crystal in VASP (5 atoms): 486 s on 32 vCPUs (AMD EPYC).", "r²SCAN+rVV10 relaxation of an electrode's bulk crystal in VASP (2 atoms): 310 s on 16 vCPUs (AMD EPYC).", "search for an interface's structure with the learned potential PET-MAD, 4 runs (29 to 30 atoms): 27 to 39 s each on 8 vCPUs (AMD EPYC).", "first relaxation of a capacitor with the learned potential PET-MAD, 4 runs (34 to 52 atoms): 10 to 19 s each on 8 vCPUs (AMD EPYC, Intel Xeon).", "r²SCAN+rVV10 relaxation of a capacitor in VASP, with steps from PET-MAD, 6 runs (34 to 52 atoms): 594 to 3,108 s each on 32 vCPUs (AMD EPYC, Intel Xeon).", "r²SCAN+rVV10 single point of a capacitor in VASP, with Bader charges by critic2, 4 runs (52 atoms): 286 to 341 s each on 32 vCPUs (AMD EPYC, Intel Xeon).", "PBEsol, LDA, RPBE single points of a capacitor in VASP, 2 runs (52 atoms): 231 to 266 s each on 32 vCPUs (AMD EPYC, Intel Xeon).", "PBEsol single point of a capacitor in VASP, 2 runs (52 atoms): 232 to 266 s each on 32 vCPUs (AMD EPYC).", "r²SCAN+rVV10 single point of a capacitor with spin in VASP, 2 runs (52 atoms): 1,273 to 2,501 s each on 32 vCPUs (Intel Xeon).", "single points of a capacitor in VASP, with no result, 2 runs: 299 to 568 s each on 32 vCPUs (AMD EPYC).", "r²SCAN+rVV10 band edges and Berry phase of a crystal that repeats the film's middle in VASP, 2 runs (5 atoms): 71 to 81 s each on 32 vCPUs (AMD EPYC, Intel Xeon)."]}